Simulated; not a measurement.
{"formula": "LaSnO", "space_group": "P4/nmm", "property": "surface energy and work function", "of": {"face": "(1 0 0)", "termination": "LaSnO, with LaSnO at 2.04 Å beneath it as cut"}, "method": {"name": "r²SCAN on a slab", "program": "dft", "known_error": "In our r²SCAN tests, work functions were 0.2 eV too low on average and up to 0.7 (37 faces of 16 crystals), and five elements' mean surface energies within 21% of measurement; compounds' are untested."}, "notes": ["The surface stress is rough: in our test on one face of a metal, it went from 0.8 to 1.9 N/m with the mesh and the thickness.", "The cut breaks 11.6 La–Sn (3.77 Å), 5.8 La–La (3.76 Å), 5.8 La–O (2.37 Å) and 5.8 Sn–Sn (3.12 Å) bonds per nm², for the two new faces together.", "The slab is bare and stoichiometric. A learned potential (PET-OMat) chose its cut and starting positions, from which r²SCAN relaxed it. A reconstruction may have been missed, and no other thickness was tried.", "The values leave out spin–orbit coupling."], "values": {"surface_energy_J_per_m2": 0.74, "work_function_eV": 2.67, "tensile_surface_stress_averaged_over_directions_N_per_m": -0.9, "outer_atoms_move_out_from_slab_middle_A": {"La": -0.1, "Sn": -0.64, "O": 0.02}}, "structure": {"origin_choice": 2, "cell": {"a": 4.091, "c": 8.41}, "sites": [["La", "2c", 0.25, 0.25, 0.1432], ["Sn", "2c", 0.25, 0.25, 0.5702], ["O", "2a", 0.75, 0.25, 0]], "relaxed_in": "r²SCAN", "starting_structure": "a calculated one from the Alexandria database", "slab": {"atoms": 24, "thickness_A": 16.4, "surface_cell": {"a": 4.09, "b": 8.41, "gamma": 90.0}}}, "ground_state": {"method": "r²SCAN", "program": "dft", "energy_above_hull_meV_per_atom": 0, "magnetic_order": "none"}, "notes_on_the_results": {"notes": ["Another cut of this face gives 0.77 J/m²."]}, "run_times": {"this_property": ["The learned potential PET-OMat, first guess at the structure, which DFT may not use (6 atoms): 9 s on 4 vCPUs (Intel Xeon).", "The learned potential PET-OMat, screening and relaxations of candidate slabs, 3 runs (at most 112 atoms): from 34 s (1 face) to 2.7 min (12 faces) on 16 vCPUs, summing to 4.0 min.", "r²SCAN relaxation in a fixed cell (24 atoms, 36 k-points, cell with vacuum, 6 steps): 3.1 min on 4 vCPUs (Intel Xeon Platinum 8488C).", "r²SCAN relaxation in a fixed cell, 3 runs (cell with vacuum): from 12 s (12 atoms, 81 k-points, 5 steps) to 94 s (48 atoms, 27 k-points, 7 steps) on 16 vCPUs (AMD EPYC), summing to 2.3 min.", "r²SCAN single point, 5 runs: from 16 s (6 atoms, 1,568 k-points) to 3.5 min (24 atoms, 84 k-points, cell with vacuum) on 4 vCPUs, summing to 5.8 min.", "r²SCAN single point, 3 runs: from 20 s (12 atoms, 896 k-points) to 3.0 min (48 atoms, 56 k-points, cell with vacuum) on 16 vCPUs (AMD EPYC), summing to 3.8 min.", "Together these used 3.3 vCPU-hours.", "These runs were for 4 cuts of its faces together."]}}